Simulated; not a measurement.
{"formula": "Ga2Sn2S5", "space_group": "Pna2_1", "property": "relaxed structure and ground state", "method": {"name": "r²SCAN", "program": "ABINIT 10.8.3", "in_general": "The crystal is relaxed with density functional theory in ABINIT, a plane-wave PAW code, using r²SCAN, a meta-GGA functional, with spin. DFT starts from a learned potential's guess (PET-MAD or PET-OMat) where that lies near the starting structure, and from the starting structure too where the guess goes far. A few collinear magnetic orders are tried wherever a moment survives, and the relaxation keeps the starting symmetry unless such an order lowers it. All this is at 0 K, for perfectly ordered crystals, without zero-point energy, spin–orbit coupling, a Hubbard U or long-range dispersion forces. ABINIT's PAW files are the JTH set, which was made with PBE."}, "values": {"volume_Å3_per_atom": 24.23, "density_g_per_cm3": 4.09, "formation_energy_eV_per_atom": -0.691, "band_gap_eV": 1.97, "least_direct_gap_eV": 2.04, "magnetic_order": "none"}, "structure": {"cell": {"a": 12.558, "b": 6.325, "c": 10.98}, "sites": [["Ga", "4a", 0.1816, 0.1538, 0], ["Ga", "4a", 0.2313, 0.646, 0.1665], ["Sn", "4a", 0.021, 0.4468, 0.5259], ["Sn", "4a", 0.0384, 0.0504, 0.2974], ["S", "4a", 0.0063, 0.1434, 0.0592], ["S", "4a", 0.0603, 0.6469, 0.2419], ["S", "4a", 0.1731, 0.9797, 0.8159], ["S", "4a", 0.2128, 0.4895, 0.6421], ["S", "4a", 0.2283, 0.4947, 0.9803]], "relaxed_in": "r²SCAN", "starting_structure": "a measured one from the Crystallography Open Database", "before_relaxation": {"space_group": "Pna2_1", "cell": {"a": 12.41, "b": 6.22, "c": 10.88}, "sites": [["Ga", "4a", 0.1804, 0.145, 0], ["Ga", "4a", 0.2321, 0.6374, 0.1695], ["Sn", "4a", 0.0212, 0.4455, 0.527], ["Sn", "4a", 0.0452, 0.0508, 0.3004], ["S", "4a", 0.0031, 0.138, 0.0578], ["S", "4a", 0.0595, 0.6377, 0.246], ["S", "4a", 0.1711, 0.964, 0.8156], ["S", "4a", 0.2142, 0.4879, 0.6471], ["S", "4a", 0.2271, 0.4934, 0.9778]]}}, "measured": ["Measured at an unlisted temperature: a = 12.410 Å, b = 6.220 Å and c = 10.880 Å (Acta Crystallographica C 39, 814, 1983; COD 2020143). The relaxed volume is 3.9% larger. In the measured cell, the relaxed fractional coordinates put every atom within 0.11 Å of its measured place."], "notes_on_the_results": {"notes": ["Relaxed Ga₂Sn₂S₅: space group Pna2_1, 36 atoms in the primitive cell, 24.23 Å³ per atom, 4.09 g/cm³", "Neighbours: Ga1 and Ga2 have 4 S at 2.25 to 2.30 Å [GaS₄ tetrahedron, angles 101 to 118°]. Sn1 and Sn2 have 4 S (3 at 2.64 to 2.74 and 1 at 3.18 to 3.19 Å) [SnS₄, all to one side, with angles of 74 to 159°; more S from 3.40 Å]. S1 has 1 Ga at 2.30 Å and 3 Sn (1 at 2.64, 1 at 2.71 and 1 at 3.18 Å). S2 has 1 Ga at 2.30 Å and 2 Sn at 2.64 and 2.65 Å. S3 and S4 have 2 Ga at 2.29 to 2.30 Å (109 to 113° apart) and 1 Sn at 2.67 to 2.74 Å. S5 has 2 Ga at 2.25 and 2.26 Å (109° apart) and 1 Sn at 3.19 Å. The shortest Sn–Sn distance is 3.55 Å, Ga–Sn 3.57 Å and Ga–Ga 3.66 Å.", "Formation energy: −0.691 eV per atom, from α-Ga (space group Cmce), grey Sn (space group Fd-3m) and orthorhombic S₈ (space group Fddd).", "Magnetism: no moments survive from a start with parallel spins.", "Band gap (r²SCAN): 1.97 eV, indirect, from a point near k = (0, 0.16, 0) to a point near k = (0.5, 0.33, 0.03). The least direct gap is 2.04 eV, at a point near k = (0, 0.27, 0). Here k is in the reciprocal axes of the conventional cell."]}, "run_times": {"this_calculation": ["The learned potential PET-MAD, first guess at the structure, which DFT may not use (36 atoms): 17 s on 4 vCPUs (AMD EPYC).", "ABINIT, r²SCAN single point, 2 runs (36 atoms): 20 min (24 k-points) and 23 min (8 k-points, spin-polarised, light settings) on 16 vCPUs (AMD EPYC).", "The learned potential PET-OMat, finite-difference Hessian to precondition DFT's relaxation (36 atoms): 14 s on 4 vCPUs (AMD EPYC).", "ABINIT, r²SCAN relaxation (36 atoms, 8 k-points, 3 steps): 43 min on 16 vCPUs (AMD EPYC).", "ABINIT, r²SCAN single point with band energies (36 atoms, 12 k-points, bands at 94 k-points): 53 min on 16 vCPUs (AMD EPYC).", "Together these used 37 vCPU-hours."]}}